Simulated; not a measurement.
{"formula": "ErNi4Cd", "space_group": "F-43m", "property": "plasma frequency and Fermi velocity", "method": {"name": "r²SCAN", "program": "Our DFT code and BoltzTraP2 26.3.1", "known_error": "In our tests on 28 metals, its plasma frequencies missed the measured ones by 13% in the median and were mostly too high, most of all in the magnets Fe and FeSn, at 1.7 and 2.6 times the measured."}, "notes": ["BoltzTraP2 interpolated the bands from 220 irreducible k-points. The sums over the Fermi surface are at 300 K, without spin–orbit coupling. The plasma frequency is Drude's, unscreened. All electrons are taken to have one mean free path λ, which isn't calculated. Correlations that make electrons heavier are left out.", "The remaining notes are on the crystal's structure and ground state.", "Er is calculated as trivalent, with its 4f electrons held in the core, so their moment and levels are left out. Its PAW file is pslibrary's, regenerated with an added f projector that was set by agreement with VASP."], "caution": "The crystal's structure or ground state is in some doubt; see the notes after the results.", "structure": {"cell": {"a": 6.927}, "sites": [["Er", "4a", 0, 0, 0], ["Ni", "16e", 0.624, 0.624, 0.624], ["Cd", "4c", 0.25, 0.25, 0.25]], "relaxed_in": "r²SCAN", "starting_structure": "a calculated one from the Materials Project"}, "values": {"plasma_frequency_eV": 3.74, "rms_fermi_velocity_1e5_m_per_s": 3.43, "resistivity_times_mean_free_path_1e-16_ohm_m2": 12.5}, "ground_state": {"method": "r²SCAN", "program": "our DFT code", "energy_above_hull_meV_per_atom": 0, "magnetic_order_without_4f_moments": "none", "kind_of_order_is_decided_in_this_method": false}, "notes_on_the_results": {"notes": ["On their own k-mesh, these sums have 0.63 states per eV and atom at the Fermi level.", "The remaining notes are on the crystal's structure and ground state.", "A rougher run with a net moment of 1 μB held in the primitive cell lay 6.0 meV per atom lower, so a state with moments probably lies lower."]}, "run_times": {"this_property": ["Our DFT code, r²SCAN single point with band energies, 5 runs (6 atoms, 8×8×8 k-mesh): from 9 s (bands at 45 k-points) to 27 s (bands at 320 k-points) on 4 vCPUs (AMD EPYC), summing to 96 s.", "BoltzTraP2, band interpolation and Boltzmann transport, 3 runs (6 atoms, 6 bands): from 4 s (220 irreducible k-points) to 6 s (104 irreducible k-points) on 4 vCPUs (AMD EPYC), summing to 15 s.", "Together these used 7.4 vCPU-minutes."]}}